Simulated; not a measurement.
{"formula": "CoRuF5", "space_group": "C2/c", "property": "magnetic ground state among collinear orders", "method": {"name": "r²SCAN+U (U = 2.3 eV on Co)", "program": "dft", "known_error": "On oxides and halides with a U in our tests, it told rightly whether a magnet has a net moment or is an antiferromagnet in 158 of 184, missed measured ordered moments by 0.3 μB on average, and gave an order to 10 of 11 that really have none. Its competing phases and elements may have used one too. Put on one zero, their energies agreed within 0.13 meV per atom in nine of ten, but about one magnetic run in fifty ended in another state."}, "notes": ["The moments are spins alone, and a site's is that within a sphere whose radius is about 0.4 of its atom's shortest bond. That holds only a third to three quarters of a 4d or 5d ion's spin.", "A label such as F2 counts that element's sites, in the structure's order."], "caution": "Some of these results are doubtful; see the notes after them.", "structure": {"cell": {"a": 8.572, "b": 6.304, "c": 7.428, "beta": 114.78}, "sites": [["Co", "4e", 0, 0.4719, 0.25], ["Ru", "4a", 0, 0, 0], ["F", "4e", 0, 0.1315, 0.25], ["F", "8f", 0.0295, 0.3055, 0.961], ["F", "8f", 0.2513, 0.4557, 0.3577]], "relaxed_in": "r²SCAN+U (U = 2.3 eV on Co)", "starting_structure": "a calculated one from the Alexandria database"}, "values": {"magnetic_order": "antiferromagnetic", "kind_of_order_is_decided_in_this_method": false, "net_moment_μB_per_formula_unit": 0.0, "site_moments_μB": {"Co": [2.61, -2.61], "Ru": [0.65, -0.65], "F2": [0.05, -0.05, 0.0], "F3": [0.06, -0.06]}, "list_of_orders": [{"order": "the ground state's order (spins opposed in half of the Co–Ru pairs at 3.51 Å, all of the Ru–Ru pairs at 3.71 Å, half of the Co–Ru pairs at 3.81 Å, none at 3.90 Å and half of the Co–Co pairs at 5.16 Å)", "energy_meV_per_magnetic_atom": -0.3}, {"order": "parallel spins", "energy_meV_per_magnetic_atom": 0}, {"order": "spins opposed in 1/4 of the Co–Ru pairs at 3.51 Å, half of the Ru–Ru pairs at 3.71 Å, 1/4 of the Co–Ru pairs at 3.81 Å, 1/4 at 3.90 Å and half of the Co–Co pairs at 5.16 Å", "energy_meV_per_magnetic_atom": 0.4}, {"order": "Co opposed to Ru (spins opposed in all of the Co–Ru pairs at 3.51 Å, none of the Ru–Ru pairs at 3.71 Å, all of the Co–Ru pairs at 3.81 Å, all at 3.90 Å and none of the Co–Co pairs at 5.16 Å)", "energy_meV_per_magnetic_atom": 5.4}]}, "ground_state": {"method": "r²SCAN+U", "program": "dft", "energy_above_hull_meV_per_atom": 75}, "notes_on_the_results": {"notes": ["By their coarse meshes of k-points, the list's energies can be several meV off.", "The magnetic order is undecided, since the lowest states are too close to rank with confidence. One of them has a net moment of 4.0 μB per formula unit, and the values are for another. Spins are opposed in half of the Co–Ru pairs at 3.51 Å and in all of the Ru–Ru pairs at 3.71 Å. The spins form alternating (1 1 −2) layers, 3.2 Å apart. The pairs that F bridges at over 140° are Co–F–Ru at 3.81 Å (143°), half opposed; and Co–F–Ru at 3.90 Å (166°), all parallel.", "This is the lowest state found from 20 collinear starts. The list's distances and energies, per Co or Ru atom, are from rougher runs with fewer k-points, on the structure relaxed from parallel spins. With the full k-points, and relaxed only where that promised a gain, this state lies 0.3 meV per Co or Ru atom below parallel spins. Relaxing this order promised next to no gain, so its structure is the one to which the parallel start relaxed. The gap depends on the order: in r²SCAN+U and on the same k-points, another state, with a net moment of 4.0 μB per formula unit, has a gap that is 0.14 eV narrower. The list leaves out further states, from +0.5 up.", "The electrons with a U may settle in several states, and this is the lowest that a search found in this cell.", "The crystal has moments on Ru, which has no U, and in our tests on such compounds the gap in r²SCAN+U was typically a third of HSE06's.", "The ground state leaves out spin–orbit coupling, which is strong on Ru, and can change or remove the moments, and with them the order and any gap."]}}